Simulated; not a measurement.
{"formula": "La2Mg4CuAu", "space_group": "Amm2", "property": "electric field gradients and quadrupole couplings", "method": {"name": "r²SCAN", "program": "dft", "known_error": "These runs use's own PAW data, which differ from the ground state's."}, "notes": ["The gradients are for atoms at rest. Vzz is the tensor's principal value of largest size. A coupling is the size of eQVzz/h, for the isotope's tabulated quadrupole moment Q (Stone, IAEA, INDC(NDS)-0833, 2021). A site's number counts its element's sites in the structure's order.", "Spin–orbit coupling is left out, which can move the gradients at and beside Au. In our tests it moved some heavy elements' by next to nothing, and Bi's in Bi₂Se₃ by over half."], "caution": "Some of these results are doubtful; see the notes after them.", "values": {"sites": {"La1": {"Vzz_1e21_V_per_m2": -7.4, "asymmetry": 0.45, "isotope": "139La", "quadrupole_coupling_size_MHz": 36.9, "highest_NQR_line_MHz": 7.73}, "La2": {"Vzz_1e21_V_per_m2": 7.37, "asymmetry": 0.41, "isotope": "139La", "quadrupole_coupling_size_MHz": 36.7, "highest_NQR_line_MHz": 7.73}, "Mg1": {"Vzz_1e21_V_per_m2": -0.66, "asymmetry": 0.69, "isotope": "25Mg", "quadrupole_coupling_size_MHz": 3.19, "highest_NQR_line_MHz": 0.887}, "Mg2": {"Vzz_1e21_V_per_m2": -0.58, "asymmetry": 0.78, "isotope": "25Mg", "quadrupole_coupling_size_MHz": 2.79, "highest_NQR_line_MHz": 0.765}, "Cu": {"Vzz_1e21_V_per_m2": 5.94, "asymmetry": 0.02, "isotope": "63Cu", "quadrupole_coupling_size_MHz": 31.6, "highest_NQR_line_MHz": 15.8}, "Au": {"Vzz_1e21_V_per_m2": 32.3, "asymmetry": 0.02, "Vzz_axis": "along c (towards a neighbouring La)", "isotope": "197Au", "quadrupole_coupling_size_MHz": 427, "highest_NQR_line_MHz": 213}}}, "structure": {"cell": {"a": 8.145, "b": 4.548, "c": 10.414}, "sites": [["La", "2a", 0, 0, 0], ["La", "2b", 0.5, 0, 0.1117], ["Mg", "4c", 0.1909, 0, 0.707], ["Mg", "4c", 0.3014, 0, 0.401], ["Cu", "2a", 0, 0, 0.2852], ["Au", "2b", 0.5, 0, 0.823]], "relaxed_in": "r²SCAN", "starting_structure": "a calculated one from the Open Quantum Materials Database"}, "ground_state": {"method": "r²SCAN", "program": "dft", "energy_above_hull_meV_per_atom": 3, "magnetic_order": "none"}, "notes_on_the_results": {"notes": ["By Löwdin's projections in the DFT code, Au's d orbitals hold 9.69 electrons, and dxy + dx²−y² − (dxz + dyz)/2 − dz² is +0.04, with z along the axis of Vzz. These counts move charge from anions to cations, so they compare only between sites with like neighbours, and to about 0.03 electron. A positive imbalance makes Vzz more positive, but uneven p orbitals, which aren't counted, often outweigh it.", "The gradient at Au is less sure than the known error says. Those of linear gold(I) were 11 to 38% too small, and those of square-planar gold(III) up to 1.9 mm/s off, most of all where the measured one is near zero.", "At La1, La2, Mg1, Mg2 and Cu, a coarser mesh of k-points may change the gradient by up to a quarter, or by 0.04 × 10²¹ V/m² where it is small."]}, "run_times": {"this_property": ["r²SCAN single point with electric field gradients (8 atoms, 2,000 k-points): 2.7 min on 4 vCPUs (Intel Xeon).", "r²SCAN single point with electric field gradients on a coarser k-mesh as a check (8 atoms, 1,024 k-points): 90 s on 4 vCPUs (Intel Xeon).", "r²SCAN single point (8 atoms, 480 k-points): 43 s on 4 vCPUs (AMD EPYC).", "Together these used 20 vCPU-minutes."]}}